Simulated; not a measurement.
{"material": "Hf0.5Zr0.5O2 with Mg on 3.12% of the cation sites and compensating vacancies on 1.56% of the O sites, as a (001) film at +1% biaxial strain", "series": ["Hf0.5Zr0.5O2 with 1 X on cation sites and 1 anion vacancy, in a cell of 32 formula units, as a (001) film at +1% strain: the element X changes", "Hf0.5Zr0.5O2 with 1 Mg on cation sites and 1 anion vacancy, in a cell of 32 formula units, as a (001) film: the strain changes", "Fluorite oxides with 1 Mg on cation sites and 1 anion vacancy, in a cell of 32 formula units, as a (001) film at +1% strain: the host changes"], "method": "Plane-wave PAW DFT in our DFT code, with static nuclei, in a neutral periodic cell of 32 formula units, Zr16Hf15MgO63. Structures were searched with the learned potential PET-MAD, which also proposed the steps, and relaxed on r²SCAN+rVV10's forces at the k-point (¼, ¼, ¼). Values in r²SCAN, PBEsol and LDA are each relaxed again in that functional, on its own lattice, and HSE06's are single points on the r²SCAN+rVV10 structures. Energies, gaps and charges are taken on four k-points that include Γ, after a search for lower electronic states, which also tries spin in the main method, and in the others if the gap is narrow. A gap is between the last filled and the first empty level there, a defect's included. The smooth cutoff is centred at 570 eV, or 510 eV in HSE06. The film is a bulk cell with no surfaces, whose plane is held at this strain from the same composition's stress-free polar phase (positive is tensile). It can stretch and shear out of that plane. The polar phase's long axis is a, its polar and spacer layers alternate along b, and its polar axis is c. Space groups are those of the pure oxides. The starting state was tested for a plateau by relaxing its atoms further, towards 0.001 eV/Å, and then its cell if they moved, and any fall of over 0.5 meV per formula unit was kept. The reversed states and any minimum on a route weren't tested so. The cations are in one fixed quasi-random arrangement. Coordinations are Hoppe's effective ones, with their weighted bond lengths. The dopants' and vacancies' sites aren't searched again in the reversed state, so it can differ in energy. Uniform reversal is a climbing elastic band on which the rows of anions along c are held in step, as is the ions' net shift along a and b. The atoms are otherwise free. A barrier is its top over the starting state. That top wasn't tested for a second unstable direction, so a lower way may lie beside it. The polarisation is half the charge that a reversal moves along c, by Berry phases. Those phases, and the images' and the reversed state's energies, are at (¼, ¼, ¼). The steepest slope is the field along c at which the band's own path would run downhill throughout. Nothing is relaxed in a field, so it only estimates the intrinsic coercive field. Real films switch by nuclei and moving walls, at lower fields. The free path holds no atoms, and its barrier depends on the cell's size. It was searched with PET-MAD, on which its way between the saddles rests. The other methods have only the saddle that is highest in the main one.", "known_errors": ["The checks against measurements give mean differences, for r²SCAN+rVV10 unless another method is named. Our marks were set beforehand. A value's is in brackets, and changes between compositions or stresses have to be within 50% of their size, with 80% going the right way.", "The polarisation by the tetragonal route, against spontaneous ones inferred from Y-doped HfO2 films: 12% off on 3 values (mark 20%). This met our marks.", "That polarisation, against √3 times the remanent one of (111) HfO2 films with Ce, Y or Zr: 2.1 times as large on 5 values (mark 20%); the changes are 46% off; 2 of 2 go the right way. This missed our marks. A remanent value counts only the part of a film that is polar and switches.", "The steepest slope of a uniform reversal's energy against its polarisation, on the route where it's least, against the coercive fields along c of (111) HfO2 films with Ce, Y or Zr: 7.7 times as large on 5 values (mark 50%). This missed our marks. Films switch by nuclei and moving walls.", "Barriers have no measured values. Other dopants weren't checked, nor the effects of vacancies or strain.", "VASP's r²SCAN+rVV10 differs by 4% on 22 barriers (of 74 meV per formula unit on average).", "In undoped crystals, on 24 barriers (of 106 meV per formula unit on average), the differences from the RPA are 5% for r²SCAN+rVV10, 7% for r²SCAN, 5% for PBEsol, 9% for LDA and 12% for HSE06.", "The free path is searched twice, the second time harder, and the lower sound one is kept. ", "Our DFT code warns that the Berry phases' mesh is coarse, but 2×2×4 k-points changed 15 polarisations by 0.3% at most.", "Another quasi-random arrangement of the dopants changed 48 uniform barriers by 11% on average, and 37 meV per formula unit at most."], "doubts": ["Some of these results are doubtful; see the notes after them."], "starting_state": {"r²SCAN+rVV10": {"a_b_c_A": [5.294, 5.088, 5.045], "angles_deg": [89.8, 90.1, 90.0], "volume_per_cation_site_A3": 33.97, "by_element": {"Mg": {"coordination": 5.3, "bond_A": 2.101, "bader_charge_e": 1.77}, "Hf": {"coordination": 6.7, "bond_A": 2.134, "bader_charge_e": 2.73}, "Zr": {"coordination": 6.6, "bond_A": 2.149, "bader_charge_e": 2.69}, "O": {"coordination": 3.4, "bond_A": 2.141, "bader_charge_e": -1.36}}, "mean_anion_shifts_from_fluorite_A": {"tetragonal_along_a": 0.354, "polar_along_c": 0.262, "antipolar_along_c": 0.264}, "mean_stress_in_the_plane_GPa": 4.3}, "gap_eV": {"r²SCAN+rVV10": 4.07, "HSE06": 5.23}}, "uniform_reversal": {"by the tetragonal structure": {"motion": "The threefold oxygens go back through their fluorite sites, and the same layers end polar.", "barrier_meV_per_formula_unit": {"r²SCAN+rVV10": 49.2, "r²SCAN": 50.0, "PBEsol": 48.4, "HSE06": 48.3}, "polarisation_uC_per_cm2": {"r²SCAN+rVV10": 46.4, "r²SCAN": 44.3, "PBEsol": 47.1, "LDA": 49.6}, "reversed_state's_energy_meV_per_formula_unit": {"r²SCAN+rVV10": 9.9, "r²SCAN": 10.1, "PBEsol": 8.8, "LDA": 9.1}, "no_field": "In r²SCAN+rVV10, r²SCAN, PBEsol and LDA the band takes another way, or is too irregular for one.", "r²SCAN+rVV10": {"band": "It began as a straight one by the undistorted tetragonal structure, since a band by way of the relaxed tetragonal minimum was higher.", "note": "A structure on the way lies below both polar states, so they're only metastable against it.", "anions'_mean_travel_against_the_cations_A": 0.52, "effective_charge_of_an_anion_over_that_travel_e": -1.92, "images": {"charge_switched_uC_per_cm2": [0.0, 5.7, 11.8, 18.5, 25.9, 35.8, 41.7, 46.0, 47.4, 48.2, 47.3, 48.9, 50.1, 50.6, 44.6, 72.8, 82.4, 88.7, 92.7], "energy_meV_per_formula_unit": [0.0, 5.5, 18.4, 33.1, 44.3, 49.0, 49.0, 48.9, 48.7, 48.0, 48.0, 48.4, 47.5, 44.3, -27.9, 39.4, 29.3, 15.1, 9.9], "largest_force_left_eV_per_A": 0.07}}, "top": {"r²SCAN+rVV10": {"a_b_c_A": [5.294, 5.088, 5.049], "angles_deg": [90.4, 88.9, 90.0], "volume_per_cation_site_A3": 33.99, "by_element": {"Mg": {"coordination": 4.8, "bond_A": 2.067, "bader_charge_e": 1.77}, "Hf": {"coordination": 6.1, "bond_A": 2.12, "bader_charge_e": 2.73}, "Zr": {"coordination": 6.2, "bond_A": 2.141, "bader_charge_e": 2.69}, "O": {"coordination": 3.1, "bond_A": 2.129, "bader_charge_e": -1.36}}, "mean_anion_shifts_from_fluorite_A": {"tetragonal_along_a": 0.307, "polar_along_c": 0.057, "antipolar_along_c": 0.064}, "mean_stress_in_the_plane_GPa": 3.9}, "gap_eV": {"r²SCAN+rVV10": 4.49, "HSE06": 5.63}}}, "with the layers changing roles": {"motion": "The spacer layers turn polar as the polar ones turn into spacers. Halfway is the Pbcn structure, or the tetragonal one where the antipolar shift vanishes.", "barrier_meV_per_formula_unit": {"r²SCAN+rVV10": 38.4, "r²SCAN": 29.7, "PBEsol": 33.6, "LDA": 41.0, "HSE06": 25.5}, "HSE06_along_the_band": {"about": "The r²SCAN+rVV10 top is image 4, where the start is 0. HSE06 was run on each inner image whose r²SCAN+rVV10 energy over the start is positive and exceeds 80% of HSE06's at that top, and its highest counts as its top. Its own path wasn't relaxed.", "energy_by_image_meV_per_formula_unit": {"2": 14.7, "3": 24.0, "4": 25.5, "5": 16.4, "15": 9.7, "16": 16.6, "17": 20.1, "18": 18.6, "the band's end": 15.0}}, "polarisation_uC_per_cm2": {"r²SCAN+rVV10": 47.1, "r²SCAN": 44.5, "PBEsol": 47.4, "LDA": 50.1}, "steepest_slope_as_a_field_there_and_back_MV_per_cm": {"r²SCAN+rVV10": [24.1, 30.1], "r²SCAN": [25.8, 30.2], "PBEsol": [25.7, 30.3], "LDA": [27.8, 29.3]}, "reversed_state's_energy_meV_per_formula_unit": {"r²SCAN+rVV10": 14.0, "r²SCAN": 13.6, "PBEsol": 14.7, "LDA": 16.6}, "antipolar_shift_near_halfway_A": {"r²SCAN+rVV10": 0.23, "r²SCAN": 0.23, "PBEsol": 0.24, "LDA": 0.23}, "r²SCAN+rVV10": {"note": "A structure on the way lies below both polar states, so they're only metastable against it.", "anions'_mean_travel_against_the_cations_A": 0.528, "effective_charge_of_an_anion_over_that_travel_e": -1.92, "images": {"charge_switched_uC_per_cm2": [0.0, 5.9, 12.4, 19.5, 26.1, 33.8, 40.2, 45.0, 47.6, 48.7, 48.9, 49.8, 51.0, 53.7, 58.2, 64.6, 69.6, 79.9, 87.2, 94.3], "energy_meV_per_formula_unit": [0.0, 7.5, 21.8, 34.1, 38.4, 33.2, 19.0, 0.8, -13.6, -22.0, -26.4, -24.3, -17.2, -3.6, 13.6, 28.1, 32.0, 29.2, 22.6, 14.0], "largest_force_left_eV_per_A": 0.07}}, "top": {"r²SCAN+rVV10": {"a_b_c_A": [5.294, 5.088, 5.093], "angles_deg": [90.1, 86.2, 90.0], "volume_per_cation_site_A3": 34.22, "by_element": {"Mg": {"coordination": 5.0, "bond_A": 2.062, "bader_charge_e": 1.76}, "Hf": {"coordination": 6.3, "bond_A": 2.114, "bader_charge_e": 2.73}, "Zr": {"coordination": 6.4, "bond_A": 2.132, "bader_charge_e": 2.69}, "O": {"coordination": 3.2, "bond_A": 2.124, "bader_charge_e": -1.36}}, "mean_anion_shifts_from_fluorite_A": {"tetragonal_along_a": 0.354, "polar_along_c": 0.119, "antipolar_along_c": 0.199}, "mean_stress_in_the_plane_GPa": 0.8}, "gap_eV": {"r²SCAN+rVV10": 4.04, "HSE06": 5.19}}}, "across the cation planes": {"motion": "The threefold oxygens go on through a plane of cations, by the Pbcm structure. That moves charge the opposite way to the other two routes.", "barrier_meV_per_formula_unit": {"r²SCAN+rVV10": 147.5, "r²SCAN": 161.5, "PBEsol": 149.2, "LDA": 143.1, "HSE06": 178.3}, "polarisation_uC_per_cm2": {"r²SCAN+rVV10": 67.4, "r²SCAN": 69.0, "PBEsol": 67.0, "LDA": 66.4}, "steepest_slope_as_a_field_there_and_back_MV_per_cm": {"r²SCAN+rVV10": [15.5, 15.5], "r²SCAN": [16.4, 16.4], "PBEsol": [15.8, 15.9], "LDA": [16.0, 16.0]}, "reversed_state's_energy_meV_per_formula_unit": {"r²SCAN+rVV10": 0.6, "r²SCAN": 0.6, "PBEsol": 0.5, "LDA": 0.3}, "r²SCAN+rVV10": {"anions'_mean_travel_against_the_cations_A": 0.715, "effective_charge_of_an_anion_over_that_travel_e": -2.03, "images": {"charge_switched_uC_per_cm2": [0.0, 8.3, 18.7, 32.4, 49.1, 67.6, 86.0, 102.7, 116.3, 126.6, 134.9], "energy_meV_per_formula_unit": [0.0, 8.9, 36.8, 81.5, 127.3, 147.3, 127.4, 82.3, 37.8, 9.8, 0.6], "largest_force_left_eV_per_A": 0.06}}, "top": {"r²SCAN+rVV10": {"a_b_c_A": [5.294, 5.088, 4.916], "volume_per_cation_site_A3": 33.1, "by_element": {"Mg": {"coordination": 5.0, "bond_A": 2.04, "bader_charge_e": 1.76}, "Hf": {"coordination": 6.3, "bond_A": 2.129, "bader_charge_e": 2.72}, "Zr": {"coordination": 6.1, "bond_A": 2.136, "bader_charge_e": 2.67}, "O": {"coordination": 3.1, "bond_A": 2.119, "bader_charge_e": -1.35}}, "mean_anion_shifts_from_fluorite_A": {"tetragonal_along_a": 0.353, "polar_along_c": 0.605, "antipolar_along_c": 0.605}, "mean_stress_in_the_plane_GPa": 4.8}, "gap_eV": {"r²SCAN+rVV10": 3.81, "HSE06": 4.94}}}}, "easiest_uniform_route": {"r²SCAN+rVV10": "with the layers changing roles", "r²SCAN": "with the layers changing roles", "PBEsol": "with the layers changing roles", "HSE06": "with the layers changing roles"}, "lowest_free_path_found": {"search": "PET-MAD relaxed 14 paths, towards 3 reversed states. The one that was kept, by its r²SCAN+rVV10 top, began as the route with the layers changing roles, taken as a moving front. It has 2 high summits in PET-MAD, of which r²SCAN+rVV10 refined 1.", "barrier_meV_per_formula_unit": {"r²SCAN+rVV10": 22.1, "LDA": 24.6}, "PET-MAD": {"deepest_well_on_the_way_under_both_polar_states_meV_per_formula_unit": 41}, "r²SCAN+rVV10": {"barrier_eV_per_cell": 0.71, "barrier_over_the_lowest_uniform_one": 0.58, "rows_of_oxygen_at_the_top": {"under a fifth of the way": 0, "on their way": 16, "over four fifths of the way": 0}}, "top": {"r²SCAN+rVV10": {"a_b_c_A": [5.294, 5.088, 5.123], "angles_deg": [89.9, 84.4, 90.0], "volume_per_cation_site_A3": 34.34, "by_element": {"Mg": {"coordination": 4.9, "bond_A": 2.084, "bader_charge_e": 1.77}, "Hf": {"coordination": 6.4, "bond_A": 2.11, "bader_charge_e": 2.72}, "Zr": {"coordination": 6.5, "bond_A": 2.133, "bader_charge_e": 2.69}, "O": {"coordination": 3.3, "bond_A": 2.123, "bader_charge_e": -1.36}}, "mean_anion_shifts_from_fluorite_A": {"tetragonal_along_a": 0.381, "polar_along_c": 0.101, "antipolar_along_c": 0.258}, "mean_stress_in_the_plane_GPa": -0.8}, "gap_eV": {"r²SCAN+rVV10": 4.15, "HSE06": 5.3}}}, "changes": {"from": "Hf0.5Zr0.5O2 with Mg on 3.12% of the cation sites and compensating vacancies on 1.56% of the O sites, as a (001) film at 0% biaxial strain", "the barrier to uniform reversal by the tetragonal structure, in meV per formula unit": {"r²SCAN+rVV10": -2.1, "r²SCAN": -0.3, "PBEsol": -0.5, "HSE06": -0.3, "methods_agree_on_the_sign": "too close to tell among these, but there is no value in LDA"}, "the barrier to uniform reversal with the layers changing roles, in meV per formula unit": "Not compared, as the two cases' bands pass by different structures halfway.", "the barrier to uniform reversal across the cation planes, in meV per formula unit": {"r²SCAN+rVV10": 1.6, "r²SCAN": 4.3, "PBEsol": 0.9, "LDA": -3.1, "HSE06": 5.0, "methods_agree_on_the_sign": "no"}, "the barrier on the lowest free path found, in meV per formula unit": {"r²SCAN+rVV10": -10.3, "LDA": -7.9, "methods_agree_on_the_sign": "yes among these, but there is no value in r²SCAN and PBEsol", "note": "The other case's record lists a doubt on this. The two paths lead to different reversed states, by different routes, which the methods can rank differently."}, "the polarisation that reverses by the tetragonal structure, in μC/cm²": {"r²SCAN+rVV10": -3.3, "r²SCAN": -3.7, "PBEsol": -3.2, "LDA": -2.6, "methods_agree_on_the_sign": "yes"}, "the polarisation that reverses across the cation planes, in μC/cm²": {"r²SCAN+rVV10": 1.1, "r²SCAN": 1.5, "PBEsol": 1.0, "LDA": 0.4, "methods_agree_on_the_sign": "yes"}}, "r²SCAN+rVV10_structure_at_the_top_with_the_layers_changing_roles": {"cell_A": [[10.588, 0.0, 0.0], [0.0, 10.177, 0.0], [0.668, -0.027, 10.164]], "fractional_positions": {"Mg": "0.0360 0.0098 0.0308", "Hf": "0.0154 0.0058 0.5053; 0.9770 0.2366 0.7562; 0.0160 0.4972 0.5075; 0.9920 0.7407 0.2533; 0.2659 0.2459 0.5074; 0.2659 0.7527 0.5109; 0.4944 0.2362 0.2547; 0.4750 0.2377 0.7522; 0.5141 0.4866 0.0204; 0.5149 0.4985 0.5125; 0.4881 0.7336 0.2568; 0.7247 0.0158 0.7530; 0.7680 0.2601 0.0197; 0.7673 0.2468 0.5081; 0.7476 0.7520 0.0297", "Zr": "0.9952 0.2346 0.2520; 0.0137 0.4903 0.0202; 0.9842 0.7344 0.7434; 0.2443 0.0093 0.2550; 0.2177 0.0128 0.7597; 0.2638 0.2594 0.0163; 0.2420 0.5133 0.2547; 0.2271 0.5102 0.7534; 0.2554 0.7642 0.0151; 0.5156 0.9897 0.0169; 0.5153 0.0047 0.5052; 0.4755 0.7388 0.7548; 0.7501 0.0120 0.2478; 0.7439 0.5101 0.2618; 0.7292 0.5133 0.7564; 0.7622 0.7555 0.5137", "O": "0.1490 0.1335 0.1322; 0.1139 0.1395 0.3801; 0.1340 0.1412 0.6268; 0.0778 0.1268 0.8750; 0.1055 0.3847 0.1636; 0.1838 0.4016 0.4205; 0.0725 0.3988 0.6681; 0.1759 0.3983 0.9171; 0.1400 0.6323 0.1275; 0.1043 0.6342 0.3764; 0.1357 0.6412 0.6254; 0.0734 0.6192 0.8737; 0.1061 0.8848 0.1717; 0.1839 0.9045 0.4233; 0.0693 0.9003 0.6650; 0.1477 0.8835 0.9105; 0.3974 0.1189 0.1271; 0.3644 0.1148 0.3776; 0.3846 0.1115 0.6259; 0.3269 0.1313 0.8736; 0.3564 0.3652 0.1650; 0.4337 0.3494 0.4183; 0.3242 0.3519 0.6666; 0.4260 0.3558 0.9146; 0.3913 0.6169 0.1281; 0.3552 0.6186 0.3792; 0.3857 0.6111 0.6274; 0.3239 0.6351 0.8739; 0.3551 0.8643 0.1623; 0.4326 0.8507 0.4174; 0.3216 0.8529 0.6698; 0.4182 0.8621 0.9128; 0.6458 0.1285 0.1251; 0.6153 0.1384 0.3755; 0.6337 0.1445 0.6266; 0.5740 0.1162 0.8707; 0.6063 0.3791 0.1622; 0.6821 0.3999 0.4217; 0.5729 0.4010 0.6727; 0.6776 0.4004 0.9193; 0.6369 0.6241 0.1335; 0.6038 0.6331 0.3801; 0.6364 0.6392 0.6301; 0.5777 0.6250 0.8824; 0.6044 0.8764 0.1612; 0.6851 0.9023 0.4130; 0.5776 0.8969 0.6626; 0.6879 0.9003 0.9188; 0.8952 0.1210 0.1254; 0.8645 0.1126 0.3780; 0.8839 0.1111 0.6263; 0.8223 0.1398 0.8685; 0.8568 0.3677 0.1637; 0.9308 0.3511 0.4153; 0.8225 0.3556 0.6647; 0.9226 0.3617 0.9129; 0.8882 0.6202 0.1271; 0.8547 0.6213 0.3793; 0.8884 0.6103 0.6268; 0.8306 0.6609 0.8724; 0.8543 0.8622 0.1504; 0.9331 0.8522 0.4190; 0.8260 0.8542 0.6772"}}, "notes_on_the_results": {"doubts": ["In LDA the band by the tetragonal structure settled on another way than in r²SCAN+rVV10, so its top (46.9 meV per formula unit) isn't counted as this route's barrier.", "In PET-MAD the free path passes through a structure 41 meV per formula unit below both polar states. The barrier that is given counts from the start, and the climb out of that structure is larger.", "The structure found as the free path's top lies no higher than an end of its path in r²SCAN (9.8 meV per formula unit), PBEsol (12.4 meV per formula unit) and HSE06 (4.9 meV per formula unit), so it's no top there, and isn't given as a barrier.", "The free path's top lies at 1.07 eV a cell in PET-MAD and 0.71 in r²SCAN+rVV10, where an atom has moved 0.65 Å from the path. So the search is a poor guide here, and it wasn't tested that this saddle still joins the two states."]}, "run_times": ["tighter r²SCAN+rVV10 relaxations of the phases in our DFT code, 6 runs (95 atoms): 79 to 289 s each on 8 vCPUs (AMD EPYC, Intel Xeon).", "one route's r²SCAN+rVV10 relaxations and elastic bands in our DFT code, with starts and steps from PET-MAD, 4 runs (95 atoms): 747 to 6,988 s each on 8 vCPUs (AMD EPYC, Intel Xeon).", "a search for paths with PET-MAD, and its r²SCAN+rVV10 saddles in our DFT code, 2 runs (95 atoms): 2,376 to 2,468 s each on 16 vCPUs (Intel Xeon).", "r²SCAN+rVV10 single points in our DFT code, with a search for lower electronic states and Bader charges (95 atoms): 2,836 s on 8 vCPUs (Intel Xeon).", "the phases, bands and saddle relaxed again in r²SCAN, in our DFT code, with steps from PET-MAD (95 atoms): 7,552 s on 8 vCPUs (Intel Xeon).", "tighter r²SCAN relaxations of the phases in our DFT code (95 atoms): 475 s on 8 vCPUs (Intel Xeon).", "r²SCAN single points in our DFT code, with a search for lower electronic states (95 atoms): 883 s on 8 vCPUs (AMD EPYC).", "the phases, bands and saddle relaxed again in PBEsol, in our DFT code, with steps from PET-MAD (95 atoms): 3,659 s on 8 vCPUs (Intel Xeon).", "tighter PBEsol relaxations of the phases in our DFT code (95 atoms): 322 s on 8 vCPUs (Intel Xeon).", "PBEsol single points in our DFT code, with a search for lower electronic states (95 atoms): 311 s on 8 vCPUs (Intel Xeon).", "the phases, bands and saddle relaxed again in LDA, in our DFT code, with steps from PET-MAD (95 atoms): 3,556 s on 8 vCPUs (Intel Xeon).", "tighter LDA relaxations of the phases in our DFT code (95 atoms): 297 s on 8 vCPUs (Intel Xeon).", "LDA single points in our DFT code, with a search for lower electronic states (95 atoms): 184 s on 8 vCPUs (AMD EPYC).", "HSE06 single points in our DFT code, with a search for lower electronic states, 3 runs (95 atoms): 14 to 87 s each on one H100.", "r²SCAN+rVV10 single points in our DFT code, with a search for lower electronic states and Berry phases (95 atoms): 3,017 s on 8 vCPUs (AMD EPYC).", "r²SCAN single points in our DFT code, with a search for lower electronic states and Berry phases (95 atoms): 3,103 s on 8 vCPUs (AMD EPYC 9755).", "PBEsol single points in our DFT code, with a search for lower electronic states and Berry phases (95 atoms): 803 s on 8 vCPUs (AMD EPYC).", "LDA single points in our DFT code, with a search for lower electronic states and Berry phases (95 atoms): 741 s on 8 vCPUs (AMD EPYC)."]}